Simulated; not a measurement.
{"formula": "Cd3ZnCl8", "space_group": "R-3m", "property": "refractive index and optical absorption", "method": {"name": "r²SCAN+rVV10 by independent particles, moved to HSE06's gap, without excitons, local fields, phonons or spin–orbit coupling", "program": "dft", "known_error": "In our tests on 54 crystals with direct gaps over 1.2 eV, it missed the refractive index measured below the gap by 3% on average, while Abbe numbers were about a quarter too high, and absorption near the edge was often only half the measured."}, "notes": ["Local fields would lower the index and the absorption most for light polarised perpendicular to its layers. In our tests on four layered semiconductors, that index less the one within the layers was 0.2 to 0.6 too high, so a large birefringence may be half the real one, and a small one many times too small or of the wrong sign.", "The onsets rest on HSE06's gap, which is too narrow in such halides, and leave out excitons, which lower a real edge and so take back part of that error. In our tests on five, that gap lay from 1.5 eV under the measured edge of absorption to 0.3 above it.", "The remaining notes are on the crystal's structure and ground state.", "The gap of a halide in r²SCAN+rVV10 is typically 25 to 35% too narrow, by our tests."], "values": {"refractive_index_at_long_wavelengths": 1.85, "electronic_permittivity": 3.43, "refractive_index_at_589_nm": 1.88, "refractive_index_at_589_nm_by_polarisation": {"across c": 1.9, "along c": 1.85}, "birefringence_at_long_wavelengths": 0.044, "birefringence_at_589_nm": 0.047, "abbe_number": 39, "onset_of_direct_absorption_at_1_per_μm_eV": 5.33, "onset_above_band_gap_eV": 0.28, "onset_of_direct_absorption_at_10_per_μm_eV": 5.98, "direct_absorption_at_589_nm_per_μm": 0, "efficiency_of_an_ideal_solar_cell_0.5_μm_thick_by_direct_absorption_percent": 0.0}, "structure": {"cell": {"a": 7.523, "c": 17.482}, "sites": [["Cd", "9d", 0.5, 0, 0.5], ["Zn", "3b", 0, 0, 0.5], ["Cl", "6c", 0, 0, 0.2495], ["Cl", "18h", 0.1576, 0.8424, 0.5803]], "relaxed_in": "r²SCAN+rVV10", "starting_structure": "a calculated one from the Alexandria database"}, "ground_state": {"method": "r²SCAN+rVV10", "program": "dft", "energy_above_hull_meV_per_atom": 13, "magnetic_order": "none"}, "notes_on_the_results": {"notes": ["Every transition is moved up by 0.82 eV, which makes the least direct gap 5.05 eV, as in HSE06. That is also its band gap.", "The transition across r²SCAN+rVV10's least direct gap, at Γ, is forbidden or nearly so: its Kane energy 2|p|²/m is under 0.01 eV. The first transition at that point whose mean Kane energy is 1 eV or more lies 0.24 eV higher.", "Some polarisation reaches 1 per μm at 5.28 eV, and at 5.58 eV all of them do, a spread of 0.30 eV. By axis, it is first reached at 5.58 eV across c and 5.28 eV along c.", "Up to 12 eV, the mean ε₂, smoothed by 0.1 eV, has peaks of 5.5 at 7.8 eV, 6.1 at 9.2 eV and 5.2 at 11.4 eV."]}, "run_times": {"this_property": ["HSE06 single point with band energies (12 atoms, 3×3×3 k-mesh, bands at 5 k-points): 16 s on 16 vCPUs (Intel Xeon).", "r²SCAN+rVV10 single point with independent-particle optics (12 atoms, 4×4×4 k-mesh, 117 bands, k·p interpolation between the k-points): 66 s on 4 vCPUs (Intel Xeon).", "r²SCAN+rVV10 single point with independent-particle optics (12 atoms, 4×4×4 k-mesh, 1 k-point for the optics, 28 empty bands): 31 s on 4 vCPUs (Intel Xeon).", "Together these used 11 vCPU-minutes."]}}